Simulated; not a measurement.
{"formula": "TmBi2O4I", "space_group": "P4/mmm", "property": "relaxed structure and formation energy", "method": {"name": "r²SCAN", "program": "Our DFT code, and our DFT code for spin–orbit coupling", "known_error": "On compounds of trivalent lanthanides with 4f in the core in our tests, it missed measured volumes by 1.5% and five formation enthalpies by 0.1 eV per atom on average. Its competing phases and elements may have used one too. Put on one zero, their energies agreed within 0.13 meV per atom in nine of ten, but about one magnetic run in fifty ended in another state."}, "notes": ["A learned potential took the relaxation's first steps, and DFT finished it. No distortion of lower symmetry was looked for, except any that an order of spins or orbitals brings, so the crystal may be unstable against one.", "The values with spin–orbit coupling rest on a further run, with no atom moved. All the others leave it out. In our tests on four compounds of Pb, formation energies lay 0.12 eV per atom below measured enthalpies on average without the coupling, and 0.03 below with it.", "The hull is built from a list of measured and predicted phases of these elements, in the same method. Most of those were relaxed by a learned potential and then loosely by DFT, which in a few left the potential's cell as it was.", "Our list of phases has no other structure of this formula, so none was compared.", "Tm is calculated as trivalent, with its 4f electrons held in the core, so their moment and levels are left out. Its PAW file is pslibrary's, regenerated with an added f projector that was set by agreement with VASP.", "The gap in r²SCAN is typically 20 to 30% too narrow, by our tests.", "With spin–orbit coupling a gap in r²SCAN is usually too narrow, so it needn't be nearer the real one than the gap without."], "values": {"formation_energy_eV_per_atom": -2.117, "energy_above_hull_meV_per_atom": 0, "band_gap_eV": 1.8, "gap_is_direct": false, "least_direct_gap_eV": 2.29, "density_g_per_cm3": 8.88, "volume_Å3_per_atom": 18.17, "magnetic_order_without_4f_moments": "none", "formation_energy_with_spin_orbit_eV_per_atom": -2.006, "band_gap_with_spin_orbit_eV": 1.38, "least_direct_gap_with_spin_orbit_eV": 1.6, "dimensions_of_bonding": 3, "is_polar": false, "nearest_neighbours_Å": {"Bi–O": 2.23, "Tm–O": 2.36, "Bi–I": 3.64}, "neighbours": {"Tm": "8 O at 2.36 Å [TmO₈ cube]", "Bi": "4 O at 2.23 Å and 4 I at 3.64 Å", "O": "2 Bi at 2.23 Å and 2 Tm at 2.36 Å", "I": "8 Bi at 3.64 Å"}, "shortest_distances_of_other_pairs_Å": {"Tm–Bi": 3.67, "Tm–Tm": 3.88, "Bi–Bi": 3.88}, "lowest_mixture_of_other_formulas": [{"formula": "Bi4O5I2", "space_group": "P2_1", "share_of_atoms": 0.688, "formation_energy_eV_per_atom": -1.2, "structure_is_from": "the Materials Project"}, {"formula": "Tm2O3", "space_group": "Ia-3", "share_of_atoms": 0.312, "formation_energy_eV_per_atom": -4.005, "structure_is_from": "the Materials Project"}], "energy_above_that_mixture_meV_per_atom": -41}, "measured": ["Measured at an unlisted temperature: a = 3.883 Å and c = 9.554 Å (Schmidt et al., Zeitschrift für anorganische und allgemeine Chemie 626, 125, 2000; COD 1526553). The relaxed volume is 0.9% larger. In the measured cell, the relaxed fractional coordinates put every atom within 0.05 Å of its measured place.", "Measured: volume 18.01 Å³/atom (diffraction)."], "structure": {"cell": {"a": 3.879, "c": 9.663}, "sites": [["Tm", "1a", 0, 0, 0], ["Bi", "2h", 0.5, 0.5, 0.2527], ["O", "4i", 0, 0.5, 0.1383], ["I", "1b", 0, 0, 0.5]], "relaxed_in": "r²SCAN", "before_relaxation": {"source": "a measured one from the Crystallography Open Database", "space_group": "P4/mmm", "cell": {"a": 3.883, "c": 9.554}, "sites": [["Tm", "1a", 0, 0, 0], ["Bi", "2h", 0.5, 0.5, 0.2577], ["O", "4i", 0, 0.5, 0.138], ["I", "1b", 0, 0, 0.5]]}}, "notes_on_the_results": {"notes": ["The formation energy is relative to hcp Tm (with weak ferromagnetic 5d moments in r²SCAN; another order or stacking of that metal may lie slightly lower), rhombohedral Bi, O₂ molecules and solid I₂.", "The relaxed crystal is itself among the listed phases, one from the Materials Project, and the Materials Project or the COD lists a sample in its space group.", "Formation energies here have false steps from one lanthanide to the next. In our tests against measurement, and relative to La₂O₃, the sesquioxides in plain r²SCAN are bound too weakly by 0.4 eV for each Pr, 0.25 for Nd and 0.1 for Sm, and too strongly for Tb to Tm. The steps are smaller in alloys. The energy above the hull mostly cancels these steps. These calculations overstate the lanthanides' contraction. In our r²SCAN tests against measured cells, insulators' volumes were typically 2% too large with Pr or Nd and 1 to 2% too small with Dy to Tm, against 0.5% too large with Y, La or Lu.", "No moments survive from a start with parallel spins.", "The band gap is indirect, from X to Γ. The least direct gap lies at Γ.", "The earlier builds can't add it with PAW files that hold 4f electrons in the core. The two runs' gaps are 1.37 eV with the coupling and 1.80 eV without it, and the gap that is given adds that change to the ground state's own."]}, "run_times": {"relaxation_and_ground_state": ["Our DFT code, r²SCAN single point (8 atoms, 72 k-points, spin-polarised): 8 s on 4 vCPUs (AMD EPYC).", "Our DFT code, r²SCAN relaxation, 2 runs (8 atoms): 13 s (72 k-points, 6 steps) and 15 s (256 k-points, 4 steps) on 4 vCPUs (AMD EPYC).", "Our DFT code, r²SCAN single point with band energies, 2 runs (8 atoms, 72 k-points): 8 s (bands at 14 k-points) and 12 s (bands at 63 k-points) on 4 vCPUs (AMD EPYC).", "Our DFT code, r²SCAN single point with band energies (8 atoms, 36 k-points, bands at 12 k-points): 10 s on 4 vCPUs (Intel Xeon).", "Our DFT code, r²SCAN+SOC single point with band energies (8 atoms, 36 k-points, bands at 12 k-points, with a search for the band edges over many further k-points): 37 s on 4 vCPUs (Intel Xeon).", "Together these used 6.9 vCPU-minutes."]}}